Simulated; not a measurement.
{"formula": "SrCuGe", "space_group": "P-6m2", "property": "optical response and colour of a metal", "method": {"name": "r²SCAN", "program": "dft", "known_error": "In our tests on 21 metals, its reflectance near 633 nm missed the measured one by 4 percentage points in the median, but by 19 to 28 in copper, TiN and AuAl₂, and in an earlier test by 38 in VN."}, "notes": ["The spectrum is that of independent particles, without local fields or spin–orbit coupling. The free electrons' damping isn't calculated, but taken as 0.1 eV. The transitions between bands are smeared by 0.1 eV, and their lifetimes, which would smooth peaks and dips, are left out.", "r²SCAN puts the filled d bands of Cu too high, so any transitions from them begin too low, in a true metal by some tenths of an eV.", "The lowest plasmon is taken as the first energy at which ε₁ rises through zero with an ε₂ under 2, or under 5 if that zero is sharp. The strongest peak of energy loss can lie far higher."], "caution": "The crystal's structure or ground state is in some doubt; see the notes after the results.", "structure": {"cell": {"a": 4.173, "c": 4.64}, "sites": [["Sr", "1a", 0, 0, 0], ["Cu", "1d", "1/3", "2/3", 0.5], ["Ge", "1f", "2/3", "1/3", 0.5]], "relaxed_in": "r²SCAN", "starting_structure": "a guess, made by putting other elements into a known structure and scaling its cell"}, "values": {"unscreened_plasma_energy_of_free_electrons_eV": 4.77, "least_unscreened_plasma_energy_over_polarisations_eV": 2.16, "polarisation_of_plasmon_and_onset": "across c", "lowest_plasmon_eV": 3.11, "interband_onset_eV": null, "width_of_clear_window_above_plasmon_eV": 0.0, "reflectance_percent": {"450 nm": 54, "550 nm": 67, "633 nm": 65, "650 nm": 64}, "permittivity_at_633_nm": {"ε1": -6.5, "ε2": 9.2}, "interband_ε2": {"0.5 eV": 1.8, "0.75 eV": 1.5, "1 eV": 10, "1.25 eV": 26, "1.5 eV": 20, "2 eV": 8.4, "3 eV": 3.5, "5 eV": 5.6}, "plasmonic_quality_−ε1/ε2_at_633_nm": 0.7, "colour_CIELAB": {"L*": 85, "a*": -6, "b*": 11, "C*": 12}, "sunlight_absorbed_by_an_opaque_piece_percent": 43, "daylight_through_a_10_nm_film_percent": 38, "width_of_hyperbolic_range_eV": 0.38, "absorption_of_a_small_sphere_in_water_um2_per_um3": {"400 to 700 nm": 37, "700 to 1350 nm": 3.5}, "mean_interband_ε2_from_800_to_2500_nm": 13}, "ground_state": {"method": "r²SCAN", "program": "dft", "energy_above_hull_meV_per_atom": 21, "magnetic_order": "none"}, "notes_on_the_results": {"notes": ["A reflectance is a flat surface's at normal incidence, and the colour is that of its mirror reflection in daylight. They and ε are means over polarisations. The film is free-standing, and the sunlight is AM1.5G. The sphere is far smaller than the wavelength, and a value for a range is a mean over photon energy.", "The crystal is so anisotropic that the film is calculated from the whole tensor of ε, and not from its mean. The film's value is the daylight that passes through flat grains which are much wider than the wavelength, averaged over all their orientations, for unpolarised light that falls face on. A single crystal 10 nm thick would pass 33 to 47%, depending on its orientation. A film whose grains are far smaller than its thickness would pass 38%, by Bruggeman's effective medium. We haven't tested either model of the grains against a measured film, and grains of a size between them can give a value outside both.", "The free electrons' plasma energy is 4.77 eV (5.6 across c and 2.2 along c). The plasmon is given for light polarised across c, where the crystal conducts best. That polarisation's ε₁ first rises through zero at 0.94 eV, but with an ε₂ of 13 that is too damped to count as a plasmon. The lowest zero that is sharp, or has little loss, is the plasmon at 3.11 eV. By axis, the lowest plasmons are: 3.11 eV (a zero at 0.94 eV is too damped) across c and 0.68 eV along c.", "Up to 8 eV, the mean ε₂ of the transitions between bands has local peaks of 28 at 1.3 eV and 8.1 at 4.0 eV. For light polarised across c, the ε₂ of the transitions between bands is already over 1 at 0.3 eV, the lowest energy that is looked at, so no onset is given. It is over 1 at the plasmon, so no clear window, in which it would stay under 1, opens there.", "At 633 nm, by axis, ε is −17 + 11i across c and 14 + 6.2i along c. Depending on the polarisation, it reflects 79% across c and 36% along c, a contrast of 42 points by the unrounded values.", "Between 0.5 and 5 eV, a small sphere of it in water absorbs with its most prominent peak at 2.73 eV, where its cross-section for each volume is 108 μm² per μm³ and ε is −3.5 + 1.9i for the polarisation that absorbs most. The sphere's plasmon needs ε₁ near −3.5 and a small ε₂.", "From 1.81 eV to 2.19 eV the crystal is hyperbolic: ε₁ is negative for one polarisation and positive for another, and in both larger in size than ε₂. The loss matters least at 2.02 eV, where ε is −16 + 8.8i across c and 14 + 7.9i along c. Its lower end is set by the negative ε₁, and just beyond it ε is −18 + 18i across c. Its upper end is set by the positive ε₁, and just beyond it ε is 12 + 12i along c.", "The remaining notes are on the crystal's structure and ground state.", "The crystal's relaxation moved far from the starting structure."]}, "run_times": {"this_property": ["r²SCAN single point with independent-particle optics (3 atoms, 1,210 k-points, 48 bands, k·p interpolation between the k-points): 38 s on 4 vCPUs (AMD EPYC)."]}}